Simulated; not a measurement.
{"formula": "TiTa3Ga2C2", "space_group": "P3m1", "property": "relaxed structure and formation energy", "method": {"name": "r²SCAN", "program": "dft", "known_error": "On alloys and other crystals with few anions or none in our tests, it missed measured formation enthalpies by 0.05 eV per atom and volumes by 1.5% on average. Its competing phases and elements may have used any of our builds. Put on one zero, their energies agreed within 0.13 meV per atom in nine of ten, but about one magnetic run in fifty ended in another state."}, "notes": ["A learned potential took the relaxation's first steps, and DFT finished it. No distortion of lower symmetry was looked for, except any that an order of spins or orbitals brings, so the crystal may be unstable against one.", "The values with spin–orbit coupling rest on a further run, with no atom moved. All the others leave it out.", "The hull is built from a list of measured and predicted phases of these elements, in the same method. Most of those were relaxed by a learned potential and then loosely by DFT, which in a few left the potential's cell as it was.", "In our tests the cohesive energies of 22 transition metals missed by 0.4 eV per atom on average, and a compound carries its elements' errors in proportion.", "The states at the Fermi level are averaged over about 0.1 eV.", "A label such as Ta1 counts that element's sites, in the structure's order.", "The formation energy is relative to ω-Ti (lower in r²SCAN than its usual form), bcc Ta, α-Ga and graphite."], "structure": {"cell": {"a": 3.089, "c": 13.548}, "sites": [["Ti", "1a", 0, 0, 0], ["Ta", "1a", 0, 0, 0.3197], ["Ta", "1b", "1/3", "2/3", 0.5024], ["Ta", "1b", "1/3", "2/3", 0.8233], ["Ga", "1a", 0, 0, 0.6627], ["Ga", "1b", "1/3", "2/3", 0.1581], ["C", "1c", "2/3", "1/3", 0.4108], ["C", "1c", "2/3", "1/3", 0.9164]], "relaxed_in": "r²SCAN", "before_relaxation": {"source": "a calculated one, made by putting other elements into a structure from the Materials Project or the Crystallography Open Database and relaxing it with the learned potential PET-OMat", "space_group": "P3m1", "cell": {"a": 3.121, "c": 13.528}, "sites": [["Ti", "1a", 0, 0, 0], ["Ta", "1a", 0, 0, 0.3213], ["Ta", "1b", "1/3", "2/3", 0.5022], ["Ta", "1b", "1/3", "2/3", 0.8254], ["Ga", "1a", 0, 0, 0.6636], ["Ga", "1b", "1/3", "2/3", 0.1587], ["C", "1c", "2/3", "1/3", 0.4116], ["C", "1c", "2/3", "1/3", 0.9154]]}}, "values": {"formation_energy_eV_per_atom": -0.673, "energy_above_hull_meV_per_atom": 10, "cohesive_energy_eV_per_atom": 6.86, "band_gap_eV": 0.0, "states_at_fermi_level_per_eV_per_atom": 0.36, "unenhanced_sommerfeld_coefficient_mJ_per_K2_per_mol_of_atoms": 0.86, "density_g_per_cm3": 11.18, "volume_Å3_per_atom": 14.0, "magnetic_order": "none", "formation_energy_with_spin_orbit_eV_per_atom": -0.674, "band_gap_with_spin_orbit_eV": 0.0, "states_at_fermi_level_with_spin_orbit_per_eV_per_atom": 0.37, "dimensions_of_bonding": 3, "is_polar": true, "nearest_neighbours_Å": {"Ti–C": 2.11, "Ta–C": 2.17, "Ti–Ga": 2.79, "Ta–Ga": 2.81}, "neighbours": {"Ti": "3 C at 2.11 Å, 3 Ga at 2.79 Å, 3 Ta at 2.99 Å and 6 Ti at 3.09 Å", "Ta1 and Ta2": "3 C at 2.17 Å, 3 Ga at 2.81 to 2.82 Å and 9 Ta at 3.05 to 3.09 Å", "Ta3": "3 C at 2.18 Å, 3 Ga at 2.81 Å, 3 Ti at 2.99 Å and 6 Ta at 3.09 Å", "Ga1": "6 Ta at 2.81 Å and 6 Ga at 3.09 Å [anticuboctahedron]", "Ga2": "3 Ti at 2.79 Å, 3 Ta at 2.82 Å and 6 Ga at 3.09 Å [anticuboctahedron]", "C1": "6 Ta at 2.17 Å [CTa₆ octahedron]", "C2": "3 Ti at 2.11 Å and 3 Ta at 2.18 Å [CTi₃Ta₃ octahedron]"}, "lowest_mixture_of_other_formulas": [{"formula": "Ti2Ta4Ga3C3", "space_group": "C2/c", "share_of_atoms": 0.75, "formation_energy_eV_per_atom": -0.711, "structure_is_from": "OQMD"}, {"formula": "Ta2GaC", "space_group": "P6_3/mmc", "share_of_atoms": 0.25, "formation_energy_eV_per_atom": -0.577, "structure_is_from": "the Materials Project"}], "energy_above_that_mixture_meV_per_atom": 5}, "notes_on_the_results": {"notes": ["Through its 3 C, Ti shares edges with 3 Ta, and corners with 6 Ti (Ti–C–Ti 94°) and 3 Ta. Through their 3 C, Ta1 and Ta2 each share edges with 3 Ta, and corners with 9 Ta (Ta–C–Ta 91 to 180°). Through its 3 C, Ta3 shares edges with 3 Ti, and corners with 3 Ti and 6 Ta (Ta–C–Ta 90°). That count leaves out Ga.", "The crystal lies 10 meV per atom above another structure of this formula, one from our own calculations in space group Pmc2_1. That structure has a formation energy of −0.683 eV per atom and 14.0 Å³ per atom, and is listed with 16 atoms in its primitive cell. On its own mesh of k-points, that structure's gap is zero in r²SCAN.", "No lower state came from starting with parallel or opposed spins."]}, "run_times": {"relaxation_and_ground_state": ["The learned potential PET-MAD, first guess at the structure, which DFT may not use (8 atoms): 15 s on 4 vCPUs (AMD EPYC).", "r²SCAN single point, 7 runs: from 9 s (8 atoms, 288 k-points, light settings) to 25 s (16 atoms, 144 k-points, spin-polarised, light settings) on 4 vCPUs (AMD EPYC), summing to 1.8 min.", "r²SCAN single point, 2 runs (16 atoms, 144 k-points, spin-polarised, light settings): 12 to 14 s each on 16 vCPUs (AMD EPYC).", "r²SCAN relaxation, 2 runs (8 atoms): 8 s (432 k-points, 5 steps) and 13 s (972 k-points, 4 steps) on 16 vCPUs (AMD EPYC).", "r²SCAN single point with band energies (8 atoms, 441 k-points, bands at 192 k-points): 26 s on 4 vCPUs (AMD EPYC).", "r²SCAN single point with density of states (8 atoms, 225 k-points, 1,800-point k-mesh for the density of states): 19 s on 4 vCPUs (AMD EPYC).", "r²SCAN+SOC single point with density of states (8 atoms, 225 k-points, 1,800-point k-mesh for the density of states): 18 s on 16 vCPUs (AMD EPYC).", "Together these used 29 vCPU-minutes."]}}